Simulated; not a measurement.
{"formula": "In3(PO4)2", "space_group": "I-43d", "property": "effective masses", "method": {"name": "r²SCAN without spin–orbit coupling or phonons, as the bare bands' conductivity masses, averaged over each edge's carriers at 300 K", "program": "The DFT code and BoltzTraP2 26.3.1", "known_error": "We have no test on bands as narrow as its holes', whose masses depend strongly on the functional, and whose real carriers often hop as small polarons, while in our tests the electrons' masses of 12 semiconductors were 8% off HSE06's."}, "notes": ["The distance to the next band is the least at one k-point, among the states within 0.1 eV of the edge.", "The remaining notes are on the crystal's structure and ground state.", "The gap in r²SCAN is typically 20 to 30% too narrow, by our tests."], "structure": {"cell": {"a": 11.165}, "sites": [["In", "24d", 0.2558, 0, 0.25], ["P", "16c", 0.0452, 0.0452, 0.0452], ["O", "16c", 0.214, 0.214, 0.214], ["O", "48e", 0.0376, 0.3812, 0.1263]], "relaxed_in": "r²SCAN", "starting_structure": "a measured one from the Crystallography Open Database"}, "values": {"electron_mass_mₑ": 1.9, "electron_density_of_states_mass_mₑ": 3.5, "effective_density_of_conduction_states_at_300_K_per_cm3": 1.6e+20, "conduction_bottom_at": "Γ", "distance_to_the_next_conduction_band_eV": 0.0, "hole_mass_mₑ": 3.9, "hole_density_of_states_mass_mₑ": 4.7, "effective_density_of_valence_states_at_300_K_per_cm3": 2.6e+20, "valence_top_at": "Γ", "distance_to_the_next_valence_band_eV": 0.0}, "ground_state": {"method": "r²SCAN", "program": "dft", "energy_above_hull_meV_per_atom": 0, "magnetic_order": "none"}, "notes_on_the_results": {"notes": ["Three bands meet at the conduction bottom.", "Two bands meet at the valence top."]}, "run_times": {"this_property": ["r²SCAN single point with band energies, 5 runs (52 atoms, 3×3×3 k-mesh): from 24 s (bands at 10 k-points) to 3.8 min (bands at 320 k-points) on 16 vCPUs (AMD EPYC), summing to 10 min.", "BoltzTraP2, band interpolation and Boltzmann transport (52 atoms, 12 bands, 150 irreducible k-points): 4 s on 4 vCPUs (AMD EPYC).", "Together these used 2.7 vCPU-hours."]}}